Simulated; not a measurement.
{"formula": "FeGe(OH)6", "space_group": "P-1", "property": "the elastic constants, and the bulk, shear and Young's moduli", "method": {"name": "small strains, starting from the crystal as relaxed in r²SCAN", "program": "our DFT code", "run_in": "r²SCAN", "as_run": ["Our DFT code strained the relaxed crystal, in r²SCAN."], "by_quantity": ["elastic constant C₁₁, elastic constant C₁₂, elastic constant C₁₃, elastic constant C₃₃, elastic constant C₄₄, elastic constant C₆₆: r²SCAN; in the model cell's axes, which needn't be the real crystal's"], "in_general": "The cell is strained slightly along each independent direction, its atoms are relaxed, and the elastic constants are read from the stresses, in the ground state's own method and magnetic order. The moduli are Hill's means for a dense polycrystal at 0 K. They say how a perfect crystal gives at first, and nothing of when it yields or breaks. Our DFT code, VASP or ABINIT gives the forces and stresses, and our own scripts fit the constants to them. Outside our DFT code they also relax the atoms, and they correct VASP's stress for its cutoff.", "caveats": ["The real crystal is in P4₂/n, with its H disordered. This is an ordered model of it."]}, "notes": ["Our DFT code strained the relaxed crystal, in r²SCAN."], "values": {"bulk_modulus_in_GPa": 84, "shear_modulus_in_GPa": 51, "Young's_modulus_in_GPa": 127}, "structure": {"cell": {"a": 7.435, "b": 7.523, "c": 7.543, "alpha": 90.16, "beta": 90.34, "gamma": 90.14}, "sites": [["Fe", "1a", 0, 0, 0], ["Fe", "1e", 0.5, 0.5, 0], ["Fe", "1f", 0.5, 0, 0.5], ["Fe", "1g", 0, 0.5, 0.5], ["Ge", "1b", 0, 0, 0.5], ["Ge", "1c", 0, 0.5, 0], ["Ge", "1d", 0.5, 0, 0], ["Ge", "1h", 0.5, 0.5, 0.5], ["O", "2i", 0.0566, 0.4268, 0.7677], ["O", "2i", 0.072, 0.0725, 0.7307], ["O", "2i", 0.0821, 0.7341, 0.939], ["O", "2i", 0.0853, 0.7666, 0.5516], ["O", "2i", 0.233, 0.0642, 0.4196], ["O", "2i", 0.2359, 0.4363, 0.0754], ["O", "2i", 0.2646, 0.0806, 0.0587], ["O", "2i", 0.267, 0.4226, 0.4302], ["O", "2i", 0.4142, 0.5538, 0.7324], ["O", "2i", 0.4193, 0.9428, 0.7654], ["O", "2i", 0.4306, 0.7688, 0.071], ["O", "2i", 0.4382, 0.7329, 0.4303], ["H", "2i", 0.0638, 0.2954, 0.7596], ["H", "2i", 0.0929, 0.7382, 0.8097], ["H", "2i", 0.1982, 0.0348, 0.7414], ["H", "2i", 0.21, 0.7615, 0.5097], ["H", "2i", 0.2384, 0.058, 0.2893], ["H", "2i", 0.24, 0.4401, 0.2066], ["H", "2i", 0.2606, 0.2123, 0.0564], ["H", "2i", 0.2624, 0.2921, 0.4376], ["H", "2i", 0.29, 0.5108, 0.7355], ["H", "2i", 0.3026, 0.7584, 0.0373], ["H", "2i", 0.4069, 0.8133, 0.7607], ["H", "2i", 0.435, 0.7373, 0.3002]], "relaxed_in": "r²SCAN", "starting_structure": "one from the Crystallography Open Database (Ross et al., American Mineralogist, 1988), to which we added H by geometry"}, "notes_on_the_results": {"notes": ["Elastic constants in GPa (atoms relaxed under strains of about 1%, x along a and y in the plane of a and b): C₁₁ = 162, C₁₂ = 39.2, C₁₃ = 43.5, C₂₂ = 189, C₂₃ = 32.7, C₃₃ = 177, C₄₄ = 39.0, C₅₅ = 46.5, C₆₆ = 41.5, C₁₄ = −0.2, C₁₅ = −2.1, C₁₆ = −5.6, C₂₄ = 8.3, C₂₅ = −0.4, C₂₆ = 3.3, C₃₄ = −6.9, C₃₅ = 1.8, C₃₆ = 3.6, C₄₅ = 0.4, C₄₆ = 0.3, C₅₆ = −0.2.", "A polycrystal, by Hill's mean: bulk modulus 84.4 GPa, shear modulus 51.0 GPa, Young's modulus 127 GPa, Poisson's ratio 0.25."]}, "run_times": {"this_calculation": ["Our DFT code, r²SCAN relaxation in a fixed cell for the elastic constants, 13 runs (56 atoms, 48 k-points, spin-polarised): from 67 s (1 step) to 16 min (6 steps) on 16 vCPUs, summing to 77 min."]}}